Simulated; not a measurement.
{"series": "Ba on La's site in different crystals", "what_changes": "the host, in order of its band gap", "about": "These values are gathered from the members' own records, and the series may have further members that aren't given here. A pair of members is compared in the methods that have both. The methods disagree on it if two put it in opposite orders, each by more than any stated margin, and it's otherwise too close to tell if one is within that margin. Signs are counted likewise. A percentage is null where the mean size is within the margin. Agreement between methods doesn't show that they're right.", "quantities": [{"quantity": "the donor level, at which it stops being positive, in eV below the conduction-band bottom", "methods_and_checks": ["Each member is one guest atom in a supercell at one k-point, corrected for the cell's size, and usually by a larger cell in r²SCAN, which in narrow gaps has four. With VASP its structures were searched for in PBEsol and relaxed in r²SCAN, with rVV10 where that is named. The hybrids HSE06 and DD-RSH-CAM, in our DFT code, start mainly from those and from each other's, and r²SCAN's levels are set against HSE06's band edges, so the three aren't independent. Spin–orbit coupling is left out. Where an element has several sites, members may be on different ones. A value that isn't settled is left out, and the members' own records have further doubts. On 104 measured levels r²SCAN was 14% of the gap off on average, which passed our mark. It missed on 3d metals on a site and in Ge. On 105 measured levels HSE06 was 13% of the gap off on average, which passed our mark. It missed on 3d metals on a site, on interstitials and in Ge. On 98 measured levels DD-RSH-CAM was 16% of the gap off on average, which passed our mark. It missed on 3d metals on a site, on interstitials, in Ge, on single acceptors, on interstitial hydrogen and on 3d metals. The tests of the method as it's run here weren't blind: the calculation, and our rules for which values count, were refined after results on those cases had been seen, though nothing was fitted to them. In earlier blind tests against measurement, all three passed our mark on hydrogen and missed it on single donors, and r²SCAN passed it on 3d metals and missed it on single acceptors. A level in the gap is never negative, so the tally of signs says nothing here."], "members": [{"member": "La2O3 (Ia-3)", "note": "It is (+1/−1) in HSE06 and DD-RSH-CAM. It rests on a trapped carrier's orbital in r²SCAN.", "r²SCAN": 4.26, "HSE06": 4.07, "DD-RSH-CAM": 4.37}, {"member": "La2O3 (P-3m1)", "note": "It is (+1/−1) in each method.", "r²SCAN": 4.33, "HSE06": 4.14, "DD-RSH-CAM": 4.36}, {"member": "LaAlO3 (R-3c)", "note": "It is (+1/−1) in DD-RSH-CAM. None is counted, though there may be one, in r²SCAN. It isn't settled in HSE06. It has no larger supercell.", "DD-RSH-CAM": 5.25}], "agreement": {"margin": 0.05, "all methods": {"on_each_member's_sign": {"agree": 2, "disagree": 0}, "on_each_pair's_order": {"agree": 0, "disagree": 0, "too_close_to_tell": 1}}, "r²SCAN against DD-RSH-CAM": {"on_each_member's_sign": {"agree": 2, "disagree": 0}, "on_each_pair's_order": {"agree": 0, "disagree": 0, "too_close_to_tell": 1}, "mean_difference": -0.07, "mean_absolute_difference_as_percent_of_the_mean_size": 1.6, "mean_absolute_difference_in_changes_between_members_as_percent_of_their_mean_size": null}, "HSE06 against DD-RSH-CAM": {"on_each_member's_sign": {"agree": 2, "disagree": 0}, "on_each_pair's_order": {"agree": 0, "disagree": 0, "too_close_to_tell": 1}, "mean_difference": -0.26, "mean_absolute_difference_as_percent_of_the_mean_size": 6.0, "mean_absolute_difference_in_changes_between_members_as_percent_of_their_mean_size": null}}}, {"quantity": "the acceptor level, at which it turns negative, in eV above the valence-band top", "methods_and_checks": ["Each member is one guest atom in a supercell at one k-point, corrected for the cell's size, and usually by a larger cell in r²SCAN, which in narrow gaps has four. With VASP its structures were searched for in PBEsol and relaxed in r²SCAN, with rVV10 where that is named. The hybrids HSE06 and DD-RSH-CAM, in our DFT code, start mainly from those and from each other's, and r²SCAN's levels are set against HSE06's band edges, so the three aren't independent. Spin–orbit coupling is left out. Where an element has several sites, members may be on different ones. A value that isn't settled is left out, and the members' own records have further doubts. On 104 measured levels r²SCAN was 14% of the gap off on average, which passed our mark. It missed on 3d metals on a site and in Ge. On 105 measured levels HSE06 was 13% of the gap off on average, which passed our mark. It missed on 3d metals on a site, on interstitials and in Ge. On 98 measured levels DD-RSH-CAM was 16% of the gap off on average, which passed our mark. It missed on 3d metals on a site, on interstitials, in Ge, on single acceptors, on interstitial hydrogen and on 3d metals. The tests of the method as it's run here weren't blind: the calculation, and our rules for which values count, were refined after results on those cases had been seen, though nothing was fitted to them. In earlier blind tests against measurement, all three passed our mark on hydrogen and missed it on single donors, and r²SCAN passed it on 3d metals and missed it on single acceptors. A level in the gap is never negative, so the tally of signs says nothing here."], "members": [{"member": "La2O3 (Ia-3)", "note": "It is (+1/−1) in HSE06 and DD-RSH-CAM. It rests on a trapped carrier's orbital in r²SCAN.", "r²SCAN": 0.76, "HSE06": 0.87, "DD-RSH-CAM": 1.85}, {"member": "La2O3 (P-3m1)", "note": "It is (+1/−1) in each method.", "r²SCAN": 0.96, "HSE06": 1.09, "DD-RSH-CAM": 1.87}, {"member": "LaAlO3 (R-3c)", "note": "It is (+1/−1) in DD-RSH-CAM. It rests on a trapped carrier's orbital in r²SCAN. It isn't settled in HSE06. It has no larger supercell.", "r²SCAN": 0.67, "DD-RSH-CAM": 1.16}], "agreement": {"margin": 0.05, "all methods": {"on_each_member's_sign": {"agree": 3, "disagree": 0}, "on_each_pair's_order": {"agree": 2, "disagree": 0, "too_close_to_tell": 1}}, "DD-RSH-CAM against r²SCAN": {"on_each_member's_sign": {"agree": 3, "disagree": 0}, "on_each_pair's_order": {"agree": 2, "disagree": 0, "too_close_to_tell": 1}, "mean_difference": 0.83, "mean_absolute_difference_as_percent_of_the_mean_size": 104.2, "mean_absolute_difference_in_changes_between_members_as_percent_of_their_mean_size": 206.9}, "HSE06 against r²SCAN": {"on_each_member's_sign": {"agree": 2, "disagree": 0}, "on_each_pair's_order": {"agree": 1, "disagree": 0}, "mean_difference": 0.12, "mean_absolute_difference_as_percent_of_the_mean_size": 14.0, "mean_absolute_difference_in_changes_between_members_as_percent_of_their_mean_size": 10.0}}}, {"quantity": "formation energy from the elements at 0 K, with the Fermi level in mid-gap, in eV", "methods_and_checks": ["The guest comes from its element at 0 K, and any atom that it replaces returns to its own, so no compound limits their chemical potentials. The Fermi level is in the middle of HSE06's gap, and each method has its own lowest charge there. The elements have r²SCAN's structures and magnetic orders in each method, but for weak moments and moves worth under 0.05 eV, and any change that r²SCAN found in a larger supercell is added in each. Unless it's noted otherwise, the r²SCAN and rev-vdW-DF2 values are VASP's, shifted by our DFT code's difference from it on single points in r²SCAN. The HSE06 value comes from the same code and supercells as its levels, with no dispersion forces. The rev-vdW-DF2 value comes from single points in VASP on r²SCAN's structures and spins, at each charge within 0.5 eV of the lowest in r²SCAN. HSE06's and rev-vdW-DF2's formation energies haven't been checked against measurements."], "members": [{"member": "La2O3 (Ia-3)", "note": "HSE06's value rests on elemental La, and a hybrid is poorly suited to a metal with partly filled d bands.", "r²SCAN": 2.87, "HSE06": 2.95, "rev-vdW-DF2": 2.51}, {"member": "La2O3 (P-3m1)", "note": "HSE06's value rests on elemental La, and a hybrid is poorly suited to a metal with partly filled d bands.", "r²SCAN": 2.61, "HSE06": 2.68, "rev-vdW-DF2": 2.24}, {"member": "LaAlO3 (R-3c)", "note": "HSE06's value rests on elemental La, and a hybrid is poorly suited to a metal with partly filled d bands. It has no larger supercell.", "r²SCAN": 2.65, "HSE06": 2.65, "rev-vdW-DF2": 2.31}], "agreement": {"margin": 0.1, "all methods": {"on_each_member's_sign": {"agree": 3, "disagree": 0}, "on_each_pair's_order": {"agree": 2, "disagree": 0, "too_close_to_tell": 1}}, "HSE06 against r²SCAN": {"on_each_member's_sign": {"agree": 3, "disagree": 0}, "on_each_pair's_order": {"agree": 2, "disagree": 0, "too_close_to_tell": 1}, "mean_difference": 0.05, "mean_absolute_difference_as_percent_of_the_mean_size": 1.8, "mean_absolute_difference_in_changes_between_members_as_percent_of_their_mean_size": 30.8}, "rev-vdW-DF2 against r²SCAN": {"on_each_member's_sign": {"agree": 3, "disagree": 0}, "on_each_pair's_order": {"agree": 2, "disagree": 0, "too_close_to_tell": 1}, "mean_difference": -0.357, "mean_absolute_difference_as_percent_of_the_mean_size": 13.2, "mean_absolute_difference_in_changes_between_members_as_percent_of_their_mean_size": 11.5}}}]}